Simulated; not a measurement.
{"formula": "Sc9Te2", "space_group": "Cmc2_1", "property": "surface energy and work function", "of": {"face": "(0 2 1)", "terminations": ["Sc, with Sc at 0.24 Å and 3 Sc at 0.73 Å beneath it as cut", "2 Sc, with 2 Sc at 0.41 Å beneath it as cut"]}, "method": {"name": "r²SCAN on a slab", "program": "dft", "known_error": "In our r²SCAN tests on four faces of Fe and Ni, work functions were 0.25 to 1.0 eV too low, and Fe's mean surface energy matched measurement; other magnets' are untested."}, "notes": ["The slab was started in the crystal's magnetic order, and no other was tried at the face.", "The surface stress is rough: in our test on one face of a metal, it went from 0.8 to 1.9 N/m with the mesh and the thickness.", "The cut breaks 20.3 Sc–Sc (2.99 to 3.69 Å) and 13.5 Sc–Te (2.94 to 3.24 Å) bonds per nm², for the two new faces together.", "The slab's two sides differ, so its energy and stress are their means, and any pair of numbers is in the order of the terminations.", "The slab is bare and stoichiometric. A learned potential (PET-OMat) chose its cut and starting positions, from which r²SCAN relaxed it, with its middle held. A reconstruction may have been missed, and no other thickness was tried.", "The values leave out spin–orbit coupling."], "caution": "The crystal's structure or ground state is in some doubt; see the notes after the results.", "values": {"mean_surface_energy_J_per_m2": 1.08, "work_function_eV": [3.25, 3.23], "mean_tensile_surface_stress_averaged_over_directions_N_per_m": 0.8, "outer_atoms_move_out_from_slab_middle_A": [{"Sc": -0.29}, {"Sc": -0.06}]}, "structure": {"cell": {"a": 7.769, "b": 15.61, "c": 17.397}, "sites": [["Sc", "4a", 0, 0.0144, 0], ["Sc", "4a", 0, 0.068, 0.2078], ["Sc", "4a", 0, 0.1368, 0.768], ["Sc", "4a", 0, 0.1825, 0.3692], ["Sc", "4a", 0, 0.2251, 0.5907], ["Sc", "4a", 0, 0.2647, 0.0777], ["Sc", "4a", 0, 0.3254, 0.8626], ["Sc", "4a", 0, 0.3872, 0.3067], ["Sc", "4a", 0, 0.4234, 0.715], ["Sc", "4a", 0, 0.4755, 0.4862], ["Sc", "8b", 0.2176, 0.0117, 0.3446], ["Sc", "8b", 0.2179, 0.2384, 0.2321], ["Sc", "8b", 0.2191, 0.1744, 0.9248], ["Sc", "8b", 0.2189, 0.4259, 0.1514], ["Te", "8b", 0.2469, 0.3802, 0.59], ["Te", "8b", 0.2485, 0.3694, 0.9868]], "relaxed_in": "r²SCAN", "starting_structure": "a calculated one from the Materials Project", "slab": {"atoms": 88, "thickness_A": 14.2, "surface_cell": {"a": 7.77, "b": 19.46, "gamma": 78.5}}}, "ground_state": {"method": "r²SCAN", "program": "dft", "energy_above_hull_meV_per_atom": 1, "magnetic_order": "ferrimagnetic", "kind_of_order_is_decided_in_this_method": false}, "notes_on_the_results": {"notes": ["Another cut of this face gives 1.08 J/m², as the mean of its two sides.", "The remaining notes are on the crystal's structure and ground state.", "DFT often gives a metal weak moments that the real one lacks, so this one's may not be real."]}, "run_times": {"this_property": ["The learned potential PET-OMat, first guess at the structure, which DFT may not use (44 atoms): 12 s on 4 vCPUs (Intel Xeon).", "The learned potential PET-OMat, screening and relaxations of candidate slabs, 3 runs (at most 96 atoms): from 1.7 min (1 face) to 3.5 min (7 faces) on 16 vCPUs (AMD EPYC), summing to 7.0 min.", "r²SCAN relaxation in a fixed cell (44 atoms, 25 k-points, spin-polarised, cell with vacuum, 5 steps): 6.8 min on 16 vCPUs (AMD EPYC).", "r²SCAN relaxation in a fixed cell, 5 runs (88 atoms, spin-polarised, cell with vacuum): from 14 min (10 k-points, 5 steps) to 28 min (15 k-points, 10 steps) on 32 vCPUs (AMD EPYC), summing to 1.7 h.", "r²SCAN single point, 2 runs (44 atoms, spin-polarised): 9.0 min (49 k-points, cell with vacuum) and 12 min (196 k-points) on 16 vCPUs (AMD EPYC).", "r²SCAN single point, 7 runs (spin-polarised): from 9.7 min (44 atoms, 210 k-points) to 18 min (88 atoms, 28 k-points, cell with vacuum) on 32 vCPUs (AMD EPYC), summing to 92 min.", "Together these used 112 vCPU-hours.", "These runs were for 6 cuts of its faces together."]}}